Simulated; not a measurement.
{"formula": "Ba5Ta4O15", "space_group": "P-3m1", "property": "relaxed structure and ground state", "method": {"name": "SCAN", "program": "VASP 6.6.1", "in_general": "The crystal is relaxed with density functional theory in VASP, a plane-wave PAW code, using SCAN, a meta-GGA functional, with spin. DFT starts from a learned potential's guess (PET-MAD or PET-OMat) where that lies near the starting structure, and from the starting structure too where the guess goes far. A few collinear magnetic orders are tried wherever a moment survives, and the relaxation keeps the starting symmetry unless such an order lowers it. All this is at 0 K, for perfectly ordered crystals, without zero-point energy, spin–orbit coupling, a Hubbard U or long-range dispersion forces. VASP gives the energies, forces and stresses, and our own optimiser moves the atoms and the cell, with the stress corrected for the finite cutoff."}, "values": {"volume_Å3_per_atom": 14.28, "density_g_per_cm3": 7.99, "formation_energy_eV_per_atom": -3.314, "band_gap_eV": 3.64, "least_direct_gap_eV": 3.67, "magnetic_order": "none"}, "structure": {"cell": {"a": 5.787, "c": 11.821}, "sites": [["Ba", "1a", 0, 0, 0], ["Ba", "2d", "1/3", "2/3", 0.2107], ["Ba", "2d", "1/3", "2/3", 0.5685], ["Ta", "2c", 0, 0, 0.3141], ["Ta", "2d", "1/3", "2/3", 0.896], ["O", "3e", 0.5, 0, 0], ["O", "6i", 0.163, 0.837, 0.3861], ["O", "6i", 0.1692, 0.8308, 0.8093]], "relaxed_in": "SCAN", "starting_structure": "a measured one from the Crystallography Open Database", "before_relaxation": {"space_group": "P-3m1", "cell": {"a": 5.789, "c": 11.82}, "sites": [["Ba", "1a", 0, 0, 0], ["Ba", "2d", "1/3", "2/3", 0.2128], ["Ba", "2d", "1/3", "2/3", 0.5696], ["Ta", "2c", 0, 0, 0.3141], ["Ta", "2d", "1/3", "2/3", 0.8971], ["O", "3e", 0.5, 0, 0], ["O", "6i", 0.1641, 0.8359, 0.3841], ["O", "6i", 0.1679, 0.8321, 0.8078]]}}, "measured": ["Measured at 298 K: a = 5.789 Å and c = 11.820 Å (Hojamberdiev et al., Dalton Transactions, 2016; COD 7039792). The relaxed volume is 0.1% smaller. In the measured cell, the relaxed fractional coordinates put every atom within 0.03 Å of its measured place."], "notes_on_the_results": {"notes": ["Relaxed Ba₅Ta₄O₁₅: space group P-3m1, 24 atoms in the primitive cell, 14.28 Å³ per atom, 7.99 g/cm³", "Neighbours: Ba1 and Ba2 have 12 O at 2.69 to 3.00 Å [BaO₁₂ cuboctahedron]. Ba3 has 12 O (3 at 2.75, 6 at 2.94 and 3 at 3.29 Å) [BaO₁₂ anticuboctahedron]. Ta1 has 6 O (3 at 1.84 and 3 at 2.24 Å) [TaO₆ octahedron, uneven bonds, angles 82 to 100°]. Ta2 has 6 O (3 at 1.94 and 3 at 2.07 Å) [TaO₆ octahedron, angles 88 to 95°]. O1 has 2 Ta at 2.07 Å (180° apart) and 4 Ba (2 at 2.89 and 2 at 3.00 Å). O2 has 1 Ta at 1.84 Å and 4 Ba (1 at 2.69, 1 at 2.75 and 2 at 2.94 Å). O3 has 2 Ta at 1.94 and 2.24 Å (171° apart) and 4 Ba (1 at 2.82, 2 at 2.90 and 1 at 3.29 Å). The shortest Ba–Ta distance is 3.56 Å and Ba–Ba 3.71 Å.", "Formation energy: −3.314 eV per atom, from bcc Ba (space group Im-3m), bcc Ta (space group Im-3m) and O₂ molecules.", "Magnetism: no moments survive from a start with parallel spins.", "Band gap (SCAN): 3.64 eV, indirect, from A to Γ. At their nearest, the two edges' k-points lie 0.27 Å⁻¹ apart. The least direct gap is 3.67 eV, at A."]}, "run_times": {"this_calculation": ["VASP, SCAN single point (24 atoms, 36 k-points, spin-polarised, light settings): 13 min on 4 vCPUs (AMD EPYC).", "VASP, SCAN single point (24 atoms, 75 k-points): 2.5 min on 16 vCPUs (Intel Xeon).", "The learned potential PET-OMat, finite-difference Hessian to precondition DFT's relaxation (24 atoms): 13 s on 4 vCPUs (Intel Xeon).", "VASP, SCAN relaxation (24 atoms, 36 k-points, 3 steps): 5.3 min on 16 vCPUs (Intel Xeon).", "VASP, SCAN single point with band energies (24 atoms, 36 k-points, bands at 56 k-points): 7.9 min on 16 vCPUs (Intel Xeon).", "Together these used 5.1 vCPU-hours."]}}